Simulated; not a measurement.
{"formula": "AuSO4", "space_group": "P-1", "property": "lattice thermal conductivity", "of": {"temperature_K": 600}, "method": {"name": "the phonons' Boltzmann equation with three-phonon, four-phonon and isotope scattering, and wave-like tunnelling between branches, on forces from r²SCAN+rVV10", "program": "The DFT code, phono3py 4.13 and FourPhonon 1.3, with our own scripts for the force constants", "known_error": "In our tests near 300 K, some in PBEsol, crystals that were too anharmonic for this method or had imaginary modes came out at 0.3 to 4 times the measured value."}, "notes": ["The crystal is taken as perfectly ordered, and any mixing of its elements on one kind of site, as in a solid solution, would usually lower the conductivity, and greatly if their masses differ widely.", "An element's sites are numbered in the order in which the structure lists them.", "Wavevectors q are in the reciprocal axes of the conventional cell.", "The values leave out spin–orbit coupling."], "caution": "Some of these results are doubtful; see the notes after them.", "values": {"conductivity_W_per_m_K": null}, "structure": {"cell": {"a": 4.756, "b": 4.938, "c": 8.266, "alpha": 72.98, "beta": 73.05, "gamma": 68.97}, "sites": [["Au", "1a", 0, 0, 0], ["Au", "1h", 0.5, 0.5, 0.5], ["S", "2i", 0.1636, 0.4146, 0.2627], ["O", "2i", 0.1271, 0.736, 0.2266], ["O", "2i", 0.1486, 0.6412, 0.6918], ["O", "2i", 0.2821, 0.2832, 0.431], ["O", "2i", 0.3495, 0.2614, 0.1277]], "relaxed_in": "r²SCAN+rVV10", "starting_structure": "a calculated one from the Alexandria database"}, "ground_state": {"method": "r²SCAN+rVV10", "program": "dft", "energy_above_hull_meV_per_atom": 61, "magnetic_order": "none"}, "notes_on_the_results": {"notes": ["The conductivity isn't settled, since the calculation gives its phonons a mean width of 9.6% of their frequencies, which is too wide for the method, whose limit is 8%. That width may be the method's error, since the crystal has stiff bonds, with phonons up to 1294 cm⁻¹, and where such bonds swing, as in a molecular ion, this method can overstate four-phonon scattering. Without four-phonon scattering, whose calculated rates are unsure once they are so high, the mean width would be 3.7%. The fitted force constants give no imaginary phonon.", "Much of the heat would pass by tunnelling between modes, which this method overestimates in a crystal of weakly bound layers, chains or molecules. The solution itself came to 1.12 W/(m K), as a mean over directions. That and the figures below may be far off, and count as no values. In our tests, crystals that were too anharmonic mostly came out at 0.4 to 0.9 times their measured conductivities, but CuI at 4 times. The force constants were fitted to the forces in 142 randomly displaced supercells, with Born charges found by perturbation theory with r²SCAN.", "By direction, the solution came to 1.47 W/(m K) along a, 0.71 along b and 1.17 along c, and its principal values are 0.61, 1.29 and 1.47. The lowest lies 21° from b. The lowest isn't settled, since much of it is tunnelling between modes, which this method overestimates across weakly bound layers or chains.", "The heat capacity is 2.54 MJ/(m³ K). In displacements as large as classical thermal motion's, the cubic forces are 20% of the harmonic ones. The strongest bonds set that figure, which says little of a loosely held atom. Over all the modes, most of which carry little heat, the phonons' widths are on average 9.6% of their frequencies, and would be 3.7% without four-phonon scattering. Four-phonon collisions make 42% of the scattering of those that carry the heat.", "Half of the heat is carried by phonons below 39 cm⁻¹, and nine tenths below 278, in a spectrum that reaches 1294 and whose widest gap runs from 1086 to 1271. Half is carried by free paths of over 3.2 nm, in modes that hold 1.9% of the heat capacity. Half is carried by phonons that are faster than 1.8 km/s, and half by those that live longer than 1.8 ps. These medians follow whichever modes still carry the heat, so more scattering can raise them.", "By frequency, in steps of 100 cm⁻¹ from zero, the shares of the heat are 78, 6, 7, 3, 0 and 1%, with 4% above 600. By branch, counted from the lowest at each wavevector, the first 6 carry 18, 22, 18, 5, 8 and 6%, and the other 30 together 22%.", "These are the 8 modes with the largest shares of the heat on this mesh of 847 wavevectors, each with its number of equivalent wavevectors, its frequency, speed and lifetime, and their joint share: branch 3 at q = (0, 0, 1/7), ×2, 19 cm⁻¹, 3.5 km/s, 14 ps, 2.5%; branch 2 at q = (0, 0, 1/7), ×2, 12 cm⁻¹, 3.3 km/s, 12 ps, 1.9%; branch 3 at q = (0, 1/11, 0), ×2, 17 cm⁻¹, 3.2 km/s, 9.8 ps, 1.5%; branch 2 at q = (1/11, 1/11, 1/11), ×2, 15 cm⁻¹, 2.7 km/s, 12 ps, 1.4%; branch 3 at q = (1/11, 0, 1/11), ×2, 24 cm⁻¹, 3.2 km/s, 7.9 ps, 1.3%; branch 2 at q = (0, 1/11, 1/7), ×2, 16 cm⁻¹, 3.2 km/s, 7.9 ps, 1.2%; branch 2 at q = (1/11, 0, 1/11), ×2, 17 cm⁻¹, 2.4 km/s, 14 ps, 1.2%; branch 3 at q = (1/11, 1/11, 1/11), ×2, 23 cm⁻¹, 3.0 km/s, 7.5 ps, 1.1%. The modes nearest Γ also stand for the longer waves that the mesh misses, so their shares, and those of the lowest frequencies, depend on the mesh. The four-phonon rates are sampled at random, so the lifetime and share of a mode that is scattered mostly that way can be far off.", "It would be 66% higher without four-phonon scattering, the same with one isotope of each element, and 1% lower by relaxation times, which treat every collision as resisting the flow. Tunnelling between modes gives 39% of it, or 0.44 W/(m K), which is left out of the shares of the heat above. Our own correction for the longest sound waves, which phono3py's mesh samples poorly, gives 6% of the conductivity. In grains of 100 nm, whose walls scatter every phonon, it is 1.06 W/(m K), or 95% as much. That includes 0.44 W/(m K) of tunnelling, which was calculated again with the walls' scattering added to the modes' widths. Of the heat in those grains, tunnelling aside, half is carried below 44 cm⁻¹ and nine tenths below 297, and the lowest three branches carry 55%. Tunnelling isn't calculated again for the mean values without four-phonon scattering and with one isotope of each element, but is held at 0.44 W/(m K).", "By the fitted force constants, the lowest optical mode at Γ is 57 cm⁻¹, with 80% of its kinetic energy on Au (53% on Au1 and 28% on Au2) and 17% on O; and the lowest mode of the waves that double the cell, at q = (1/2, 1/2, 0), is 19 cm⁻¹, with 73% of its kinetic energy on Au (54% on Au1 and 19% on Au2) and 22% on O. Under 40 cm⁻¹ the fit can be off by tens of cm⁻¹, and can hide a weak instability. A mode can be low because its atoms are heavy, so these shares needn't show which atom is held most loosely.", "At 600 K its phonons are strongly damped. Heat then also shifts their frequencies, which is left out, and can change the value by a third or more. The widths and the four-phonon share may be too high, and the conductivity too low, since the crystal has stiff bonds, with phonons up to 1294 cm⁻¹, and where such bonds swing, as in a molecular ion, this method can overstate four-phonon scattering.", "A separate calculation of its harmonic spectrum, by frozen waves, found no imaginary mode at its own wavevectors.", "The remaining notes are on the crystal's structure and ground state.", "The crystal lies 61 meV per atom above another structure of this formula, a measured one (COD 1510264) in space group Pbca.", "In r²SCAN+rVV10, a gap as narrow as this crystal's is often half the real one, or less."]}, "run_times": {"this_property": ["Drawing of randomly displaced supercells: 2 s on 4 vCPUs (AMD EPYC).", "r²SCAN+rVV10 single point, 130 runs: from 4 s (48 atoms, 2×2×2 k-mesh) to 58 s (60 atoms, 3×3×3 k-mesh) on 16 vCPUs, summing to 19 min.", "r²SCAN+rVV10 single point, 16 runs (36 atoms, 2×2×2 k-mesh): 13 to 18 s each on 4 vCPUs (Intel Xeon), summing to 4.2 min.", "r²SCAN DFPT permittivity and Born charges with their ground state (12 atoms, 224 k-points, further k-points of its own for the field's response): 58 s on 16 vCPUs (AMD EPYC).", "phono3py and FourPhonon, phonon Boltzmann transport with three-phonon scattering and randomly sampled four-phonon processes, after a fit of force constants to given forces (12 atoms, 847 three-phonon q-points): 10 min on 16 vCPUs (Intel Xeon).", "Together these used 8.4 vCPU-hours."]}}